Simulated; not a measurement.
{"formula": "Sb2S6O21", "space_group": "P-1", "property": "point defect", "of": {"defect": "Mg on Sb's site", "site": ["Sb", "2i", 0.2356, 0.0819, 0.7436]}, "method": {"name": "HSE06 supercell at one k-point, with the atoms held where r²SCAN+rVV10 left them after a search in PBEsol, and corrected for its size", "program": "VASP 6.6.1, with our DFT code for the band gap and the permittivities, and pydefect 0.10.1 for the correction", "known_error": "Only two deep acceptors' levels were checked, which were 0.06 and 0.13 eV deeper than measured; it binds localised holes less deeply than our study in r²SCAN, by up to 2 eV in the widest gaps."}, "notes": ["Charges from +1 to −1 were calculated, in a supercell of 116 atoms whose images lie 11.1 Å apart. There, at one mean-value k-point, away from Γ, VASP relaxed eleven defect structures with PBEsol, and then, with r²SCAN+rVV10, the best at each charge that the defect held. A relaxation stops, often at its first step in the second functional, once it is predicted to gain under 4 meV more in the first or 8 meV in the second, and that gain is counted. One that runs out of steps may have up to 50 meV left. The size correction (after Kumagai and Oba) uses a static permittivity of 7 to 22 by axis. Of two sites it is on the one that is lowest at a charge of −1, by 0.04 eV in PBEsol. Its other charges were started only there, and on another site its levels may differ.", "Only the nearest neighbours are listed, so longer bonds may be left out.", "The remaining notes are on the crystal's structure and ground state.", "The gap in r²SCAN+rVV10 is typically 20 to 30% too narrow, by our tests.", "With spin–orbit coupling a gap in r²SCAN+rVV10 is usually too narrow, so it needn't be nearer the real one than the gap without."], "caution": "Some of these results are doubtful; see the notes after them.", "values": {"host_band_gap_eV": 5.97, "stable_charges": [0, -1], "further_charges_may_be_stable": true, "transition_levels": [{"charges": "0/-1", "above_valence_band_eV": 0.83, "below_conduction_band_eV": 5.15}]}, "structure": {"cell": {"a": 6.625, "b": 9.602, "c": 12.172, "alpha": 87.78, "beta": 83.79, "gamma": 83.77}, "sites": [["Sb", "2i", 0.211, 0.4079, 0.2856], ["Sb", "2i", 0.2356, 0.0819, 0.7436], ["S", "2i", 0.0878, 0.3231, 0.9243], ["S", "2i", 0.1097, 0.7005, 0.4563], ["S", "2i", 0.2863, 0.0247, 0.2078], ["S", "2i", 0.3464, 0.4357, 0.7556], ["S", "2i", 0.4301, 0.8091, 0.9096], ["S", "2i", 0.4722, 0.7721, 0.5469], ["O", "2i", 0.0026, 0.2937, 0.4357], ["O", "2i", 0.0548, 0.3405, 0.0404], ["O", "2i", 0.0667, 0.6255, 0.1454], ["O", "2i", 0.0818, 0.8239, 0.3876], ["O", "2i", 0.0891, 0.5694, 0.4009], ["O", "2i", 0.1129, 0.9655, 0.176], ["O", "2i", 0.1753, 0.1752, 0.8983], ["O", "2i", 0.2331, 0.5619, 0.7216], ["O", "2i", 0.2485, 0.1334, 0.2879], ["O", "2i", 0.272, 0.8993, 0.8556], ["O", "2i", 0.287, 0.4109, 0.8865], ["O", "2i", 0.299, 0.311, 0.7024], ["O", "2i", 0.3269, 0.8427, 0.6272], ["O", "2i", 0.3511, 0.6753, 0.4738], ["O", "2i", 0.3797, 0.7828, 0.0238], ["O", "2i", 0.3799, 0.092, 0.0929], ["O", "2i", 0.4093, 0.1442, 0.5287], ["O", "2i", 0.4009, 0.3499, 0.4057], ["O", "2i", 0.4305, 0.562, 0.2495], ["O", "2i", 0.448, 0.9139, 0.2375], ["O", "2i", 0.4889, 0.311, 0.1562]], "relaxed_in": "r²SCAN+rVV10", "starting_structure": "a measured one from the Crystallography Open Database"}, "ground_state": {"method": "r²SCAN+rVV10", "program": "our DFT code", "energy_above_hull_meV_per_atom": 0, "magnetic_order": "none"}, "notes_on_the_results": {"notes": ["VASP then ran HSE06 on two of the defect's structures and on the perfect cell, with the atoms held. Those are the states that were stable in r²SCAN or might become so, and the hybrid hasn't tested any other charge. The valence-band top is the perfect cell's highest level, moved by r²SCAN's step from its k-point to the true top, and the gap of 6.0 eV is HSE06's by our DFT code. These values leave out spin–orbit coupling, which narrows the ground state's gap by 0.16 eV.", "As the Fermi level rises through the gap, the defect's charge goes from 0 to −1. (0/−1) lies 0.83 eV above the valence-band top and 5.15 eV below the conduction-band bottom. No positive state was found to be stable in the gap (but no starting structure put a second hole into the first one's distortion).", "Counting from the valence-band top, the study from r²SCAN+rVV10's energies, in the same gap, has (0/−1) at 1.99 eV. That study's energy at a charge of 0 isn't plain r²SCAN's, whose self-interaction tends to spread a carrier. The trapped hole's energy is taken from its orbital, as calculated in the same structure without that carrier.", "At a charge of −1, it has 7 O at 2.05 to 2.49 Å, where Sb had 5 O at 2.10 to 2.49 Å. At a charge of 0, with one unpaired electron and 85% of the atoms' spin on two O, it has 6 O at 2.11 to 2.28 Å, where Sb had 5 O at 2.10 to 2.49 Å (of which 2 O are now 2.73 to 2.98 Å away), and lies 0.7 Å off the site.", "With self-interaction taken out, the study in r²SCAN traps a hole 1.99 eV from the valence-band top, at a charge of 0. Methods can differ by half an eV or more on such a carrier, even on one structure.", "HSE06 often makes so wide a gap too narrow, by a few tenths of an eV or, in the widest, by over 2 eV, so levels may lie further from one edge or both than is given, and one just inside the true gap may be missed.", "The remaining notes are on the crystal's structure and ground state.", "The ground state's band edges weren't searched for again with spin–orbit coupling, so its gap with that may be too wide."]}, "run_times": {"this_property": ["Our DFT code, r²SCAN single point, 2 runs (58 atoms): 12 s (12 k-points) and 37 s (60 k-points) on 16 vCPUs (AMD EPYC).", "Our DFT code, r²SCAN single point with band energies, 3 runs (58 atoms): from 29 s (30 k-points, bands at 4 k-points) to 54 s (12 k-points, bands at 87 k-points) on 16 vCPUs (AMD EPYC), summing to 2.1 min.", "Our DFT code, HSE06 single point with band energies (58 atoms, 8 k-points, bands at 4 k-points): 6.4 min on 32 vCPUs (AMD EPYC).", "Our DFT code, r²SCAN DFPT Γ-point phonons, permittivity and Born charges with their ground state (58 atoms, 12 k-points, further k-points of its own for the field's response): 4.3 min on 16 vCPUs (AMD EPYC).", "pydefect, finite-size charge corrections, 20 runs: 2 to 4 s each on 4 vCPUs (AMD EPYC), summing to 55 s.", "Its runs, timed or not, include those on the perfect crystal, and the semilocal search for the defect's structures."]}}